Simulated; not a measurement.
{"formula": "CuAl5Se8", "space_group": "C2", "property": "band gap's change with temperature", "method": {"name": "the non-adiabatic theory of Allen, Heine and Cardona, with r²SCAN's electrons and harmonic phonons from displaced atoms in a supercell, and a learned potential's thermal expansion", "program": "VASP 6.6.1, with our DFT code for the Born charges, the electronic permittivity and the expansion's effect on the gap; UPET 0.3.1 for the learned potentials; phonopy 4.13.0 to test the phonons; and our own scripts for the force constants, the longest polar waves, Fröhlich's estimate and the expansion", "known_error": "In our tests on tetrahedral group IV, III–V and II–VI semiconductors, 12 slopes near 300 K were typically 12% off measurement, mostly too gentle, and 15 zero-point shifts 40% off (most against the values in Miglio et al., arXiv:2011.12765), mostly too large in size, but other crystals may err far more: in LiH the method missed nearly all of the gap's measured fall from 0 to 300 K."}, "notes": ["Each shift, and each change of the cell, is from the static crystal, whose atoms are at rest. A band edge's shift is positive upward in energy. The edges' wave vectors are the ground state's, and a real or warm crystal may order its valleys otherwise. Excitons, spin–orbit coupling and the phonons' anharmonicity are left out.", "The thermal expansion is by the quasi-harmonic approximation to first order, in the learned potential PET-OMAD, on a structure that the potential relaxed and DFT didn't. Its strains are put on the cell that is given, and DFT gives their effect on the gap.", "Such potentials' expansions are typically 10 to 20% off measurement, and sometimes far more, and they often err on which axis expands more.", "The phonons were calculated in one supercell, of 56 atoms and with one wave vector for its electrons, and interpolated to a mesh of 12×12×12, with a correction for longer polar waves.", "A broadening of the levels by 20 meV leaves the polar phonons' part of the slope unsure by about 20%, and usually too steep.", "The interpolation has the atoms' dipoles but not their quadrupoles, which overstates the piezoelectric coupling to sound, and can steepen the gap's fall by a few hundredths of a meV/K.", "The real gap of some compounds of Cu widens with warming. If this is such a crystal, even the slope's sign may be wrong. After our tests, and with our DFT code, this method gave PbTe +0.03 meV/K in all and −0.08 at a fixed lattice, against a measured +0.3 to +0.5 (quoted in arXiv:1809.02643).", "Fröhlich's binding, αħω, is what the field of the polar phonons alone would give a carrier at its band edge, and is only for comparison. Its mass is the square of the mean of √m over directions and over the edge's bands, a polar phonon's energy from the edge.", "A band edge's k is in the reciprocal vectors of the cell that is given.", "The gap at 300 K is the ground state's gap plus the shift, so it has that gap's error.", "The remaining notes are on the crystal's structure and ground state.", "r²SCAN puts Cu's and Ag's filled d levels too high, so such a compound's gap is typically 0.6 to 1.1 eV too narrow, and can close."], "caution": "Some of these results are doubtful; see the notes after them.", "structure": {"cell": {"a": 7.825, "b": 10.919, "c": 7.829, "beta": 90.22}, "sites": [["Cu", "2a", 0, 0, 0], ["Al", "2a", 0, 0.5138, 0], ["Al", "2b", 0, 0.502, 0.5], ["Al", "2b", 0, 0.9884, 0.5], ["Al", "4c", 0.2379, 0.7514, 0.2439], ["Se", "4c", 0.0023, 0.3729, 0.2481], ["Se", "4c", 0.0131, 0.8698, 0.7503], ["Se", "4c", 0.2462, 0.1287, 0.4942], ["Se", "4c", 0.2479, 0.1322, 0.0074]], "relaxed_in": "r²SCAN", "starting_structure": "a guess, made by putting other elements into another crystal's structure, and relaxing or resizing it with learned potentials"}, "values": {"slope_at_300_K_meV_per_K": -0.57, "zero_point_shift_meV": -127, "shift_at_300_K_meV": -241, "change_from_0_to_300_K_meV": -114, "band_gap_at_300_K_in_r²SCAN_eV": 1.36, "by_vibrations_at_a_fixed_lattice": {"slope_at_300_K_meV_per_K": -0.49, "zero_point_shift_meV": -114, "shift_at_300_K_meV": -215}, "by_thermal_expansion": {"slope_at_300_K_meV_per_K": -0.07, "zero_point_shift_meV": -14, "shift_at_300_K_meV": -27}, "valence_edge_at_a_fixed_lattice": {"at": "the zone-boundary point k = (0, 0, 0.5)", "slope_at_300_K_meV_per_K": 0.21, "zero_point_shift_meV": 62, "shift_at_300_K_meV": 103}, "conduction_edge_at_a_fixed_lattice": {"at": "Γ", "slope_at_300_K_meV_per_K": -0.29, "zero_point_shift_meV": -52, "shift_at_300_K_meV": -112}, "frohlich_coupling": {"hole": 1.3, "electron": 0.49}, "frohlich_binding_meV": {"hole": 52, "electron": 20}, "frohlich_mass_m_e": {"hole": 1.9, "electron": 0.27}, "mean_electronic_permittivity": 5.9, "mean_static_permittivity": 8.4, "mean_polar_phonon_meV": 40, "mean_phonon_meV": 25, "rms_displacement_along_one_axis_pm": {"Al": {"0 K": 5.2, "300 K": 9.8}, "Cu": {"0 K": 5.4, "300 K": 13.1}, "Se": {"0 K": 4.4, "300 K": 9.9}}, "volume_change_in_a_learned_potential_percent": {"0 K": 0.46, "300 K": 1.02}, "axes_change_at_300_K_in_a_learned_potential_percent": {"a": 0.32, "b": 0.47, "c": 0.23}}, "ground_state": {"method": "r²SCAN", "program": "our DFT code", "energy_above_hull_meV_per_atom": 0, "band_gap_eV": 1.6, "magnetic_order": "none"}, "notes_on_the_results": {"notes": ["A second learned potential, PET-MAD, gives its own expansion, likewise of a structure that it relaxed, which moves the gap by −15 meV at 0 K and −30 meV at 300 K, with a slope of −0.083 meV/K.", "Halving that mesh moves the shifts at 0 and 300 K by 11 and 0 meV, and the slope by 0.05 meV/K.", "Another valley lies close to the valence edge, and may shift differently.", "In VASP's runs for the vibrations, the gap between the wave vectors of the ground state's edges is 1.60 eV before any shift."]}, "run_times": {"this_property": ["Our DFT code, r²SCAN single point (14 atoms, 48 k-points): 22 s on 4 vCPUs (Intel Xeon).", "Our DFT code, r²SCAN single point, 7 runs (14 atoms, 128 k-points): 10 to 17 s each on 16 vCPUs (Intel Xeon), summing to 91 s.", "Our DFT code, r²SCAN DFPT permittivity and Born charges with their ground state (14 atoms, 48 k-points, further k-points of its own for the field's response): 3.3 min on 16 vCPUs (Intel Xeon).", "The learned potential PET-OMAD, relaxation, and quasi-harmonic phonons in supercells (14-atom unit cell): 2.3 min on 4 vCPUs (Intel Xeon).", "Our DFT code, r²SCAN single point with band energies, 7 runs (14 atoms, 30 k-points, bands at 43 k-points): 10 to 19 s each on 16 vCPUs (Intel Xeon), summing to 89 s.", "Our DFT code, r²SCAN single point with band energies, 3 runs (14 atoms, 30 k-points): from 22 s (bands at 5 k-points) to 44 s (bands at 28 k-points) on 4 vCPUs (Intel Xeon), summing to 99 s.", "The learned potential PET-MAD, relaxation, and quasi-harmonic phonons in supercells (14-atom unit cell): 2.4 min on 4 vCPUs (AMD EPYC)."]}}